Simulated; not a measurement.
{"formula": "CaGe(BO3)2", "space_group": "R-3", "property": "point defect", "of": {"defect": "Ca on Ge's site"}, "method": {"name": "r²SCAN supercell at one k-point, searched from several starting structures in PBEsol, corrected for its size, and set against HSE06's band edges", "program": "VASP 6.6.1, with our DFT code for the band edges and the permittivity, and pydefect 0.10.1 for the correction"}, "notes": ["Charges from +4 to −2 were calculated, in a supercell of 110 atoms whose images lie 10.8 Å apart. There, at one mean-value k-point, away from Γ, VASP relaxed 25 defect structures with PBEsol, and then, with r²SCAN, the best at each charge that the defect held. A relaxation stops, often at its first step in the second functional, once it is predicted to gain under 4 meV more in the first or 8 meV in the second, and that gain is counted. One that runs out of steps may have up to 50 meV left. The size correction (after Kumagai and Oba) uses a static permittivity of 7.5 to 9.4 by axis.", "Each charge's spin was chosen at a k-point that splits degenerate levels, and in PBEsol unless another came close there, so a higher one may be the true one. Only the nearest neighbours are listed, so longer bonds may be left out.", "The remaining notes are on the crystal's structure and ground state.", "The gap in r²SCAN is typically 20 to 30% too narrow, by our tests."], "caution": "Some of these results are doubtful; see the notes after them.", "structure": {"cell": {"a": 4.708, "c": 15.637}, "sites": [["Ca", "3a", 0, 0, 0], ["Ge", "3b", 0, 0, 0.5], ["B", "6c", 0, 0, 0.2335], ["O", "18f", 0.0207, 0.4013, 0.9042]], "relaxed_in": "r²SCAN", "starting_structure": "a calculated one, made by putting other elements into a structure from the Materials Project or the Crystallography Open Database and relaxing it with the learned potential PET-OMat"}, "values": {"stable_charges": null, "transition_levels": null, "formation_energy_with_fermi_level_at_valence_band_top_eV": null, "formation_energy_with_fermi_level_in_mid_gap_eV": null}, "ground_state": {"method": "r²SCAN", "program": "our DFT code", "energy_above_hull_meV_per_atom": 6, "magnetic_order": "none"}, "notes_on_the_results": {"notes": ["The band edges are HSE06's, by our DFT code, 6.7 eV apart. Aligned by the mean electrostatic potential, HSE06's valence-band top lies 0.87 eV below r²SCAN's, and its conduction-band bottom 0.34 eV above r²SCAN's, whose gap is 5.49 eV with the supercell's settings. Unless it is said below, a deep level stays put while those edges move, so its depth changes by that edge's shift.", "The defect's levels aren't settled, since at a charge of +3 and 0 a run didn't finish or didn't settle.", "The study goes on without counting those runs of the defect, so none of the numbers below is settled. As the Fermi level rises through the gap, the defect's charge goes from 0 to −1, then −2. (0/−1) isn't settled: it comes out 0.99 eV above the valence-band top and 5.71 eV below the conduction-band bottom, but would move towards the trapped hole's level by as much as that one is too deep. The crossing (0/−2) doesn't depend on that, and lies 1.70 eV above the valence-band top. (−1/−2) lies 2.42 eV above the valence-band top and 4.28 eV below the conduction-band bottom: its hole traps itself on a single O (one with 1 B and 2 Ca neighbours). That comes from the closed shell's own orbital, counted from the band edge, which avoids the self-interaction that spreads such a carrier. This level moves with that edge, so HSE06's shift is no part of its depth.", "At a charge of −2, it has 6 O at 2.24 Å, where Ge had 6 O at 1.89 Å. At a charge of 0, with two unpaired electrons, it has 6 O at 2.24 Å, where Ge had 6 O at 1.89 Å. At a charge of −1 the defect has the trapped hole. 66% of its orbital is on one O, with 22% on another O nearby. The first O's bond to B, of 1.32 Å, lengthens by 0.03 Å, and its 2 bonds to Ca, of 2.21 to 2.24 Å, lengthen by between 0.11 and 0.15 Å.", "Formation energy, not settled: 2.36 eV with the Fermi level in mid-gap (5.66 eV at the valence-band top and −4.34 eV at the conduction-band bottom), under the conditions of growth that favour the defect most, with chemical potentials, counted from the elements at 0 K, of −6.42 eV for Ca and −3.25 eV for Ge, in equilibrium with O₂ gas at 1000 K and 1 bar, solid GeO₂ from the Materials Project, solid Ca₂B₆O₁₁ from the Materials Project and solid Ca₁₀Ge₁₆B₆O₅₁ from the Materials Project. Under the conditions that favour it least, it costs 1.63 eV more. Where the energy is below zero, the defect would form until it had moved the Fermi level. These energies put the crystal 6 meV per atom above its competing phases of other formulas, which is within the functional's error, so it is taken as level with them, which narrows the chemical potentials' range or fixes them.", "At a charge of −1 the defect can capture an electron from the conduction-band bottom, which frees 4.28 eV. Its luminescence isn't settled, since its levels aren't, so these numbers are only for information. The atoms then move, by 2.2 amu^½ Å in mass-weighted distance, and give 1.33 eV to phonons, so the emission peaks at 2.96 eV. Of that relaxation, 0.36 eV is the correction for the cell's size, mostly for the ions' polarisation beyond it. The motion and its forces are only those within the cell. By the forces that set off that motion, the phonons' mean energy is 94 meV, and so the Huang–Rhys factor is 14. That makes the band 0.83 eV wide at half its height in the cold, and 0.85 eV at 300 K. The two states' parabolas cross 1.6 eV up, which is the classical barrier to capture without light. Any error in HSE06's gap passes into these energies.", "At a charge of +3 and 0 at least one starting structure didn't settle, or rearranged the whole cell, and is left out. At a charge of +1, r²SCAN's own state would be stable. It is left out, since this method can't put a further hole's energy on the same footing as the trapped first one's, so the defect may well turn positive.", "These further numbers aren't settled. States at a charge of +3, +2 and +1 aren't counted, since this method can't put a further, loosely held hole on the same footing as the trapped first one. If they are counted, then by r²SCAN's own states, at +4, +3, +2, +1, 0, −1 and −2, without the trapped one, (+3/+2) lies 0.14 eV above the valence-band top, (+2/+1) lies 0.57 eV above the valence-band top and (+1/0) lies 1.00 eV above the valence-band top."], "on_the_method": {"known_error": "This sort of defect wasn't checked systematically, but donors' levels deeper than 0.1 eV were 0.4 eV from measured ones on average, and anion vacancies' 0.6 eV; formation energies were 0.5 eV off for Schottky and Frenkel pairs, nearly all in halides, and a like calculation of neutral oxygen vacancies was 0.8 eV off."}}, "run_times": {"this_property": ["Our DFT code, r²SCAN single point (10 atoms, 100 k-points): 3 s on 4 vCPUs (Intel Xeon 6975P-C).", "Our DFT code, HSE06 single point with band energies (10 atoms, 4×4×4 k-mesh, bands at 1 k-point): 20 s on 16 vCPUs (Intel Xeon).", "Our DFT code, r²SCAN single point with band energies (10 atoms, 196 k-points, bands at 4 k-points): 4 s on 4 vCPUs (AMD EPYC).", "Our DFT code, r²SCAN DFPT Γ-point phonons, permittivity and Born charges with their ground state (10 atoms, 100 k-points, further k-points of its own for the field's response): 17 s on 4 vCPUs (Intel Xeon 6975P-C).", "pydefect, finite-size charge corrections, 31 runs: 2 to 4 s each on 4 vCPUs, summing to 87 s.", "Its runs, timed or not, include those on the perfect crystal, and any on an element, but not those behind its hull of competing phases."]}}